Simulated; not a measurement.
{"formula": "V6CrMn", "space_group": "Amm2", "property": "magnetic ground state among collinear orders", "method": {"name": "r²SCAN", "program": "dft", "known_error": "On metals of V to Ni other than oxides and halides in our tests, it told rightly whether a magnet has a net moment or is an antiferromagnet in 82 of 96, made strong magnets' net moments 14% too large on average, and gave moments to 13 of 22 that have no magnetic order. Its competing phases and elements may have used any of our builds. Put on one zero, their energies agreed within 0.13 meV per atom in nine of ten, but about one magnetic run in fifty ended in another state."}, "notes": ["The moments are spins alone, and a site's is that within a sphere whose radius is about 0.4 of its atom's shortest bond.", "A label such as V1 counts that element's sites, in the structure's order.", "Moments that are too large can reverse the polarisation's sign, as they do in iron.", "r²SCAN puts the magnetic metals Cr, Fe and Co too low in energy beside many of their compounds, so one that has been made can seem unstable, most of all where that element is among its competing phases.", "In our tests r²SCAN made most magnetic metals' net moments too large, a few by over half. A weak moment can be several times too large, and even a large one may not be real."], "caution": "Some of these results are doubtful; see the notes after them.", "structure": {"cell": {"a": 4.175, "b": 5.946, "c": 8.347}, "sites": [["V", "2a", 0, 0, 0], ["V", "2b", 0.5, 0, 0.2304], ["V", "4d", 0, 0.2458, 0.7406], ["V", "4e", 0.5, 0.2448, 0.4893], ["Cr", "2a", 0, 0, 0.4893], ["Mn", "2b", 0.5, 0, 0.7401]], "relaxed_in": "r²SCAN", "starting_structure": "a calculated one from the Alexandria database"}, "values": {"magnetic_order": "ferrimagnetic", "kind_of_order_is_decided_in_this_method": true, "net_moment_μB_per_formula_unit": 1.68, "magnetisation_T": 0.19, "site_moments_μB": {"V1": 0.37, "V2": 0.08, "V3": 0.94, "V4": 0.96, "Cr": -1.42, "Mn": -1.95}, "spin_polarisation_at_fermi_level_percent": -9, "list_of_orders": [{"order": "the ground state's order (spins opposed in all of the Cr–V4 pairs at 2.54 Å)", "energy_meV_per_magnetic_atom": 0}, {"order": "no moments", "energy_meV_per_magnetic_atom": 35}]}, "ground_state": {"method": "r²SCAN", "program": "dft", "energy_above_hull_meV_per_atom": 30}, "notes_on_the_results": {"notes": ["By their coarse meshes of k-points, the list's energies can be several meV off.", "The polarisation is averaged over about 0.1 eV, and is negative since it favours the minority spin.", "Spins are opposed in all of the Cr–V4 pairs at 2.54 Å and in all of the Mn–V3 pairs at 2.55 Å.", "This is the lowest state found from 22 collinear starts. The list's distances and energies, per magnetic atom, are from rougher runs with fewer k-points, on the structure relaxed from parallel spins. Some spins of a parallel start turned over by themselves, so there is no relaxed parallel state to compare with. The atoms that count as magnetic here are 2/3 of the V, all of the Cr and all of the Mn."]}}